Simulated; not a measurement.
{"formula": "Y2Ru2Zn3", "space_group": "C2/m", "property": "electric field gradients and quadrupole couplings", "method": {"name": "r²SCAN", "program": "dft", "known_error": "In our tests on 74 crystals, 83 quadrupole couplings of various elements lay typically 10% from the measured ones, and within 25% four times in five, though small ones can be far off."}, "notes": ["The gradients are for atoms at rest. Vzz is the tensor's principal value of largest size. A coupling is the size of eQVzz/h, for the isotope's tabulated quadrupole moment Q (Stone, IAEA, INDC(NDS)-0833, 2021). A site's number counts its element's sites in the structure's order."], "caution": "Some of these results are doubtful; see the notes after them.", "structure": {"cell": {"a": 10.142, "b": 4.357, "c": 6.235, "beta": 107.6}, "sites": [["Y", "4i", 0.3804, 0, 0.6581], ["Ru", "4i", 0.0884, 0, 0.6756], ["Zn", "2a", 0, 0, 0], ["Zn", "4i", 0.2911, 0, 0.122]], "relaxed_in": "r²SCAN", "starting_structure": "a calculated one from the Alexandria database"}, "values": {"sites": {"Y": {"Vzz_1e21_V_per_m2": 6.77, "asymmetry": 0.51}, "Ru": {"Vzz_1e21_V_per_m2": 7.02, "asymmetry": 0.69, "isotope": "101Ru", "quadrupole_coupling_size_MHz": 78.1, "highest_NQR_line_MHz": 21.8}, "Zn1": {"Vzz_1e21_V_per_m2": -10.7, "asymmetry": 0.02, "Vzz_axis": "towards a neighbouring Ru", "isotope": "67Zn", "quadrupole_coupling_size_MHz": 31.6, "highest_NQR_line_MHz": 9.49}, "Zn2": {"Vzz_1e21_V_per_m2": 6.66, "asymmetry": 0.22, "Vzz_axis": "at 86° to its shortest bond (to Ru)", "isotope": "67Zn", "quadrupole_coupling_size_MHz": 19.6, "highest_NQR_line_MHz": 5.84}}}, "ground_state": {"method": "r²SCAN", "program": "dft", "energy_above_hull_meV_per_atom": 78, "magnetic_order": "none"}, "notes_on_the_results": {"notes": ["At Y and Ru, a coarser mesh of k-points may change the gradient by up to a quarter, or by 0.04 × 10²¹ V/m² where it is small."]}, "run_times": {"this_property": ["r²SCAN single point with electric field gradients, 2 runs (7 atoms): 18 s (1,600 k-points) and 33 s (3,072 k-points) on 16 vCPUs (AMD EPYC)."]}}